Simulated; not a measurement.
{"material": "amorphous Zr₈₅La₁₅ oxynitride with 30% N", "nominal_atomic_percent": {"La": 5.61, "N": 18.78, "O": 43.82, "Zr": 31.79}, "how_its_cells_were_made": "The learned potential PET-MAD-S 1.6 cooled 6 melts of about 100 atoms (starting temperature 3800 to 4100 K) at 83 to 270 K/ps, with its pressure corrected to DFT's, to 45% of their starting temperature, and then to 300 K in a few ps. VASP, in r²SCAN+rVV10 without spin, then relaxed each glass's atoms and volume at 0 K. Springs kept the hot anions from pairing. So fast a quench leaves more disorder than a real glass has, and the composition may really crystallise or unmix.", "cell": "Number 6 of 6. One cell's values scatter about the glass's.", "atoms_in_the_cell": {"La": 6, "N": 18, "O": 44, "Zr": 31}, "structure": {"method": "A learned potential's quench, last relaxed in r²SCAN+rVV10 by our DFT code.", "cubic_cell_side_angstrom": 11.039, "positions_angstrom": {"La": [[0.13, 6.81, 3.28], [6.64, 7.15, 6.38], [4.11, 9.15, 9.03], [9.48, 10.03, 1.86], [7.9, 9.54, 9.11], [2.4, 10.98, 3.32]], "N": [[6.75, 3.2, 1.86], [10.81, 1.4, 8.73], [6.09, 5.97, 1.92], [1.61, 0.12, 6.37], [1.44, 2.96, 10.42], [9.99, 1.44, 1.16], [5.04, 1.89, 6.92], [6.05, 1.8, 4.43], [8.79, 5.76, 7.11], [4.28, 9.28, 1.9], [9.42, 3.87, 9.63], [9.33, 4.01, 1.45], [4.73, 7.37, 4.6], [2.94, 6.33, 1.77], [2.3, 0.25, 9.2], [5.13, 0.32, 10.13], [7.51, 3.14, 7.21], [3.93, 3.51, 1.09]], "O": [[10.15, 2.99, 6.8], [6.13, 8.84, 10.69], [1.76, 2.74, 6.77], [0.62, 8.55, 8.32], [4.43, 0.9, 1.7], [0.29, 1.04, 3.7], [1.92, 0.57, 0.99], [2.41, 5.83, 4.46], [7.24, 0.27, 7.39], [8.6, 0.07, 3.83], [9.45, 5.56, 4.14], [0.47, 6.08, 0.33], [0.48, 8.62, 1.48], [2.97, 2.14, 4.02], [2.31, 8.28, 10.5], [9.0, 8.57, 7.02], [6.89, 9.39, 5.19], [4.02, 5.41, 10.17], [10.74, 10.17, 10.23], [3.47, 7.25, 7.38], [4.01, 2.57, 9.15], [7.07, 4.77, 4.84], [6.58, 3.36, 10.04], [10.04, 6.87, 9.4], [0.42, 3.52, 4.65], [9.85, 8.72, 3.97], [2.07, 8.56, 3.76], [8.82, 6.55, 1.74], [4.25, 10.5, 7.17], [8.95, 2.97, 3.91], [8.0, 1.17, 9.63], [0.64, 7.15, 5.84], [4.46, 10.48, 4.46], [5.82, 5.25, 7.65], [8.84, 8.55, 0.07], [1.53, 5.15, 8.32], [3.75, 4.32, 6.52], [6.23, 8.46, 8.07], [4.48, 4.18, 4.13], [9.84, 0.26, 6.44], [7.41, 0.59, 1.32], [7.44, 5.9, 10.44], [1.22, 4.08, 2.21], [7.03, 9.07, 2.22]], "Zr": [[2.64, 7.56, 5.44], [0.31, 1.56, 5.67], [0.67, 10.6, 8.13], [4.68, 2.55, 2.84], [5.96, 1.73, 8.84], [4.36, 5.94, 3.16], [5.7, 3.62, 6.02], [8.32, 2.48, 0.3], [7.19, 7.51, 0.84], [0.24, 8.19, 10.41], [3.53, 5.41, 8.21], [8.89, 1.62, 7.8], [9.6, 5.48, 0.01], [7.92, 4.92, 2.78], [10.73, 2.88, 2.66], [3.09, 1.24, 7.51], [9.0, 4.3, 5.68], [7.7, 4.73, 8.6], [5.7, 0.21, 5.93], [5.54, 4.56, 0.35], [3.4, 1.55, 10.84], [8.92, 9.78, 5.29], [2.4, 3.83, 5.01], [7.6, 1.66, 3.21], [0.4, 1.06, 10.78], [5.44, 8.99, 3.61], [0.36, 3.46, 8.72], [2.59, 8.25, 1.47], [5.74, 10.51, 0.88], [2.17, 4.7, 0.56], [10.39, 7.14, 7.39]]}}, "density": {"method": "The volume that VASP's r²SCAN+rVV10 gave after the learned potential's quench.", "known_error": "It was 4% from the measured density (root mean square) in 45 oxide glasses and dense films.", "g_per_cm3": 5.7}, "thermal_conductivity": {"method": "Calculated by the harmonic theory of Allen and Feldman, in r²SCAN+rVV10 without spin, by our plane-wave PAW DFT code. That relaxed the cell's atoms again at its volume, to 0.003 eV/Å, and found its force constants by perturbation theory, at 500 eV and Γ. They were interpolated to 4×4×4 wavevectors, with the long-ranged forces of the Born charges. A mode's diffusivity sums its couplings to the others by the heat flux, and we gave that sum's delta function a Gaussian's standard deviation of 1.1 meV, which is four spacings of the lower half of the modes. The modes have Bose–Einstein statistics, and the structure is frozen at every temperature. Anharmonicity, the long free paths of sound waves, any electrons' heat and a film's interfaces are left out.", "known_error": "It usually reads low, and it failed its check on films. For about 55 bulk oxide glasses at room temperature, it gave a median 0.8 of the measured value, and 0.65 to 1.1 for eight in ten. About a quarter of those were measured as diffusivities, which we multiplied by our own heat capacities. For 19 oxide and nitride films the median was 0.8 too, but that range was 0.5 to 1.6, and it predicted the changes between one laboratory's films no better than assuming none. In–Zn and In–Ga–Zn oxides read 0.45 to 0.75, and no oxide of Hf or Zr could be checked. Other temperatures are nearly unchecked, and the cold values can be much lower still, as Si₃N₄'s was at 100 K.", "at_300_k_w_per_m_k": 0.921, "along_x_y_and_z_at_300_k_w_per_m_k": [0.937, 0.872, 0.955], "by_temperature_w_per_m_k": {"100 K": 0.468, "150 K": 0.65, "200 K": 0.776, "250 K": 0.862, "300 K": 0.921, "400 K": 0.993, "500 K": 1.03, "600 K": 1.06}}, "dielectric_response": {"method": "Perturbation theory in r²SCAN+rVV10 by our DFT code, on a shifted 2×2×2 mesh, with the ions' part from the harmonic modes at Γ. One soft mode can dominate that part in a cell.", "known_error": "These weren't themselves checked against measurements. In 356 oxide cells both constants were a median 2% above those of a method in VASP, whose static constant erred by about 25% against measured oxides. That one was 1.6 to 1.8 times too high for five of nine films with much La or Zr, and only 0.4 to 0.6 of the four highest measured constants, those of Nb₂O₅, SrTa₂O₆, LaLuO₃ and a bismuth borate.", "electronic_dielectric_constant": 5.57, "static_dielectric_constant": 27.2, "mean_born_charges_e": {"La": 4.44, "N": -3.34, "O": -2.75, "Zr": 4.98}}, "notes_on_the_results": {"remarks": ["1 of the 6 melts showed Bragg peaks at first, and ended amorphous only when cooled again, faster."]}, "run_times": ["r²SCAN+rVV10 relaxation, perturbation theory with a field and Allen–Feldman sums in our DFT code (99 atoms): 606 s on 16 vCPUs (AMD EPYC)."]}